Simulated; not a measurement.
{"formula": "Cs2Pb(SeO3)2", "space_group": "R-3m", "property": "spin–orbit splittings at the band edges", "method": {"name": "r²SCAN with spin–orbit coupling", "program": "dft", "known_error": "In our tests on 11 semiconductors with no atom heavier than tellurium, r²SCAN's split-off energies were typically 5% under the measured ones (in Carrier and Wei, arXiv:cond-mat/0403409), while its gaps are usually too narrow, and its spin splittings have had only one test against measurement (Sakano et al., arXiv:1205.3005)."}, "notes": ["The bands, and so the gap, were made self-consistent with spin–orbit coupling, with no atom moved.", "The crystal has an inversion, which with time reversal keeps every level twofold, so no band's spins are split.", "Coordinates of k are in the reciprocal axes of the conventional cell.", "The remaining notes are on the crystal's structure and ground state.", "The gap in r²SCAN is typically 20 to 30% too narrow, by our tests.", "With spin–orbit coupling a gap in r²SCAN is usually too narrow, so it needn't be nearer the real one than the gap without."], "values": {"r²SCAN_gap_without_the_coupling_eV": 3.54, "r²SCAN_gap_with_the_coupling_eV": 3.21, "valence_top_at": "near k = (0.35, 0.35, 0)", "conduction_bottom_at": "zone-boundary point k = (0, 0, 1.5)", "valence_spin_splitting_meV": 0, "valence_spin_splitting_coefficient_α_eV_Å": 0, "conduction_spin_splitting_meV": 0, "conduction_spin_splitting_coefficient_α_eV_Å": 0}, "structure": {"cell": {"a": 6.082, "c": 21.251}, "sites": [["Cs", "6c", 0, 0, 0.1995], ["Pb", "3a", 0, 0, 0], ["Se", "6c", 0, 0, 0.3781], ["O", "18h", 0.1468, 0.8532, 0.5885]], "relaxed_in": "r²SCAN", "starting_structure": "a calculated one, made by putting other elements into a structure from the Materials Project or the Crystallography Open Database and relaxing it with the learned potential PET-OMat"}, "ground_state": {"method": "r²SCAN", "program": "dft", "energy_above_hull_meV_per_atom": 0, "magnetic_order": "none"}, "notes_on_the_results": {"notes": ["Without the coupling, neither edge is a threefold level that lies clear of the other bands, so no split-off energy is given."]}, "run_times": {"this_property": ["r²SCAN+SOC single point with band energies (11 atoms, 50 k-points, with a search for the band edges over many further k-points): 6 s on 16 vCPUs (AMD EPYC)."]}}